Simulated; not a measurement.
{"formula": "Cs2SrH4", "space_group": "I4/mmm", "property": "spin–orbit splittings at the band edges", "method": {"name": "r²SCAN with spin–orbit coupling", "program": "dft", "known_error": "In our tests on 11 semiconductors with no atom heavier than tellurium, r²SCAN's split-off energies were typically 5% under the measured ones (in Carrier and Wei, arXiv:cond-mat/0403409), while its gaps are usually too narrow, and its spin splittings have had only one test against measurement (Sakano et al., arXiv:1205.3005)."}, "notes": ["The bands, and so the gap, were made self-consistent with spin–orbit coupling, with no atom moved.", "The crystal has an inversion, which with time reversal keeps every level twofold, so no band's spins are split.", "Coordinates of k are in the reciprocal axes of the conventional cell.", "The remaining notes are on the crystal's structure and ground state.", "The gap in r²SCAN+rVV10 is typically 20 to 30% too narrow, by our tests."], "values": {"r²SCAN_gap_without_the_coupling_eV": 3.26, "r²SCAN_gap_with_the_coupling_eV": 3.25, "valence_top_at": "near k = (0.5, 0, 0.48)", "conduction_bottom_at": "near k = (0.49, 0, 0.01)", "valence_spin_splitting_meV": 0, "valence_spin_splitting_coefficient_α_eV_Å": 0, "conduction_spin_splitting_meV": 0, "conduction_spin_splitting_coefficient_α_eV_Å": 0}, "structure": {"cell": {"a": 4.78, "c": 15.642}, "sites": [["Cs", "4e", 0, 0, 0.352], ["Sr", "2a", 0, 0, 0], ["H", "4c", 0, 0.5, 0], ["H", "4e", 0, 0, 0.1577]], "relaxed_in": "r²SCAN+rVV10", "starting_structure": "a calculated one, made by putting other elements into a structure from the Materials Project or the Crystallography Open Database and relaxing it with the learned potential PET-OMat"}, "ground_state": {"method": "r²SCAN+rVV10", "program": "dft", "energy_above_hull_meV_per_atom": 23, "magnetic_order": "none"}, "notes_on_the_results": {"notes": ["Without the coupling, neither edge is a threefold level that lies clear of the other bands, so no split-off energy is given."]}, "run_times": {"this_property": ["r²SCAN single point, 2 runs (7 atoms): 5 s (75 k-points) and 6 s (243 k-points) on 4 vCPUs (Intel Xeon).", "r²SCAN single point with band energies, 2 runs (7 atoms, 75 k-points): 9 s (bands at 12 k-points) and 12 s (bands at 39 k-points) on 4 vCPUs (Intel Xeon).", "r²SCAN+SOC single point with band energies (7 atoms, 75 k-points, with a search for the band edges over many further k-points): 7 s on 16 vCPUs (Intel Xeon).", "Together these used 4.0 vCPU-minutes."]}}